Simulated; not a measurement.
{"property": "adsorption energy", "adsorbate": "SiPh(OMe)3", "adsorbate_name": "trimethoxy(phenyl)silane", "adsorbate_formula": "C9H14O3Si", "surface": "bare W(110)", "series": ["Adsorption of SiPh(OMe)3 on the close-packed faces of bare metals, changing the metal", "Adsorption of SiPh(OMe)3 on the metals, nitrides and oxides that meet in selective deposition, changing the surface"], "definition": "The energy of the slab with one adsorbate, less those of the relaxed clean slab and the free adsorbate, so that a negative one means binding. It has no zero-point, thermal or spin–orbit term.", "method": "Plane-wave PAW DFT, with a dipole correction and Gaussian smearing of 0.2 eV, extrapolated to none. r²SCAN+rVV10 relaxed the slabs at a cutoff of 570 eV with a shifted 2×2 mesh, and their energies are single points with a shifted 3×3 mesh. rev-vdW-DF2 and vdW-DF2 each relaxed the lowest structure and its references again, with no search of its own (so a looser form may be lower in it) and with the slab scaled to its own lattice, at 510 eV (570 for vdW-DF2). The free adsorbate is in a box, at Γ with 0.01 eV of smearing, relaxed from a conformer that the learned potential OrbMol chose. The DFT code's cutoffs are the middle of a smooth edge, and its single points have its search for lower electronic states. The slab's runs have no spin.", "slab": "The slab was cut from the bulk crystal, with 4 atomic layers. The lowest 2 are held at the bulk's places. Its pattern was then repeated in a wider cell. Its cell has 84 W, and one adsorbate on one side, which is 0.67 per nm².", "search": "The learned potential PET-MAD with D3 and another learned potential proposed poses from 240 starts and 64 further moves. DFT took a few steps in 10 trials, and went on to relax 3. The search was for the whole molecule, and didn't look for its reactions, whose products may lie much lower. Starts were put in contact, so a barrier may lie between the gas and a structure here.", "known_errors": "Against 16 measured energies of NH₃ and small organic molecules on Cu, Ag, Au and Pt, r²SCAN+rVV10 failed our check. It missed them by 0.22 eV on average (31% of their mean), always binding too strongly, and changes between like cases by 0.22 eV (42%). The other methods' errors in the energies were 11% in rev-vdW-DF2, 34% in vdW-DF2 and 55% in RPBE (4 cases). None of those adsorbates had Si. Against the RPA on its own structures, on Cu, Ru, Mo and TiN, r²SCAN+rVV10 bound molecules more strongly by 0.42 eV on average (44%, in 38 cases), and atoms and radicals by 0.45 eV (12%, in 17). rev-vdW-DF2 did so by 21% and 13%. In 70 random cases, two searches that were at least as thorough as this one differed by over 0.05 eV in five (by up to 1.2 eV, or about 50%), and in a sixth only one of them found a minimum with the molecule whole. So a lower structure is missed in a few per cent or more. In 25 cases, 1.3 to 2 times the area moved the energy by 0.02 eV on average (1%), and 0.19 at most. On ten metallic faces two more held layers moved CO's and O's energies by 0.06 eV on average (2%), and by 0.13 at most.", "adsorption_energy_eV": {"r²SCAN+rVV10": -4.71, "rev-vdW-DF2": -4.12, "vdW-DF2": -1.69}, "agreement": "The 3 functionals agree on the sign. They span 3.02 eV, or 64% of r²SCAN+rVV10's value.", "log10_of_the_desorption_rate_per_s": {"about": "Only an estimate, which takes the binding energy for the barrier. Its prefactor of 1e16 per second is assumed, and could be off by two or three powers of ten. Each 0.1 eV of error in the energy is about another, and r²SCAN+rVV10 mostly binds too strongly, so the true rate is probably higher, and may lie outside the range. A reaction may come first.", "150 °C": {"r²SCAN+rVV10": -40, "range_over_the_functionals": [-40, -4]}, "300 °C": {"r²SCAN+rVV10": -25, "range_over_the_functionals": [-25, 1]}}, "in_r²SCAN+rVV10": {"geometry": {"about": "A bond here is a distance within 0.4 Å of the sum of two covalent radii, or 0.3 Å with H.", "binding": "6 of its C are each bonded to 1 W of the surface; 2 of its O are each bonded to 1 W of the surface.", "bonds_to_the_surface": {"adsorbate C (which had bonds to 2 C and 1 Si) to surface W": {"ang": [2.18], "bond_index_ICOBI": [0.45]}, "adsorbate C (which had bonds to 2 C and 1 H) to surface W": {"ang": [2.19, 2.19, 2.45, 2.47, 2.48], "bond_index_ICOBI": [0.47, 0.47, 0.28, 0.23, 0.22]}, "adsorbate O (which had bonds to 1 C and 1 Si) to surface W": {"ang": [2.25, 2.25], "bond_index_ICOBI": [0.27, 0.27]}}, "height_of_its_lowest_C_over_the_outermost_W_ang": 1.96, "its_most_changed_bonds_free_and_adsorbed_ang": {"C–C": [[1.39, 1.465], [1.39, 1.465], [1.4, 1.471], [1.401, 1.47]], "Si–C": [[1.85, 1.798]], "Si–O": [[1.626, 1.674], [1.629, 1.665], [1.637, 1.638]]}, "largest_move_in_the_slab_but_for_H_ang": {"W": 0.12}, "shortest_distance_to_its_periodic_images_ang": 5.7}, "parts_of_the_energy_eV": {"straining_the_slab": 0.39, "straining_the_adsorbate": 2.24, "between_its_periodic_images_without_the_slab": 0.01, "joining_the_two_in_those_shapes": -7.35}, "rVV10's_term_within_the_whole_eV": -1.26, "bader_charges_e": {"net_on_the_adsorbate's_atoms": -1.39, "at_its_closest_bonds_before_and_after": {"adsorbate C (which had bonds to 2 C and 1 Si)": [-0.73, -1.05], "adsorbate O (which had bonds to 1 C and 1 Si)": [-1.42, -1.43], "adsorbate C (which had bonds to 2 C and 1 H)": [-0.01, -0.21], "surface W": [-0.06, 0.32]}}, "dipole_of_the_free_adsorbate_debye": 0.9, "work_function_clean_and_covered_eV": [4.99, 3.47], "d_band_centre_of_the_clean_site_from_the_fermi_level_eV": {"W": 0.01}, "other_relaxed_structures": [{"binding": "5 of its C are each bonded to 1 W of the surface; 2 of its O are each bonded to 1 W of the surface; 1 of its C is bonded to 2 W of the surface.", "closest_bonds": ["adsorbate C (which had bonds to 2 C and 1 H) to surface W, 2.17 Å", "adsorbate C (which had bonds to 2 C and 1 Si) to surface W, 2.17 Å"], "energy_from_the_same_zero_eV": -4.63}, {"binding": "It is split into C3H9O3Si (bonded to the surface's W) and C6H5 (bonded to the surface's W). Within the adsorbate 1 Si–C bond opened.", "energy_from_the_same_zero_eV": -4.39}], "structure": {"about": "In Å, from the slab's nearest atom, with z along the outward normal.", "cell_ang": [[12.938, 0.0, 0.0], [-5.986, 11.47, 0.0], [0.0, 0.0, 31.0]], "adsorbate": ["Si 0.77 1.29 2.73", "C 0.57 -1.48 2.04", "C -0.16 -2.72 2.12", "C -1.60 -2.65 1.86", "C -2.33 -1.41 2.12", "C -1.57 -0.19 2.05", "C -0.11 -0.18 2.17", "H 1.62 -1.51 2.36", "H 0.26 -3.56 2.67", "H -2.15 -3.57 2.15", "H -3.26 -1.43 2.67", "H -2.08 0.72 2.38", "C 0.86 0.37 5.25", "O 0.83 1.47 4.35", "H 0.15 -0.40 4.95", "H 1.86 -0.08 5.28", "H 0.61 0.73 6.24", "C 3.52 1.40 3.07", "O 2.36 1.21 2.22", "H 4.15 0.52 2.98", "H 3.18 1.55 4.10", "H 4.06 2.28 2.72", "C -0.45 3.76 3.08", "O -0.01 2.67 2.23", "H -1.51 3.92 2.89", "H -0.26 3.49 4.12", "H 0.12 4.65 2.80"], "nearest_atoms_of_the_slab": ["W 0.00 0.00 0.00", "W 0.19 -2.77 -0.04", "W -2.54 -1.12 -0.03", "W 2.53 1.09 -0.02", "W -0.20 2.74 -0.02", "W -2.35 -3.89 -0.11", "W 2.71 -1.66 -0.14", "W -2.72 1.63 -0.14", "W 5.03 2.17 -0.13", "W -0.40 5.47 -0.13", "W -2.91 4.35 -0.12", "W 0.38 -5.51 -0.12", "W -5.06 -2.21 -0.12", "W 5.21 -0.57 -0.12", "W 2.33 3.84 -0.16", "W -2.12 -6.58 -0.11", "W -4.85 -4.92 -0.11"]}}, "as_the_other_functionals_relaxed_it": {"rev-vdW-DF2": {"lattice_longer_by_percent": 0.3, "bond_from_its_C_to_W_ang": 2.2}, "vdW-DF2": {"lattice_longer_by_percent": 2.7, "bond_from_its_C_to_W_ang": 2.31}}, "orbital_levels_from_the_vacuum_eV": {"about": "An empty level within 1.2 eV of the vacuum is left out.", "r²SCAN+rVV10": {"free_adsorbate": {"highest_filled": -6.49, "lowest_empty": -1.35}}}, "runs_below": "They are those on the slab with its adsorbate, and any that ran out of memory. The references' had like inputs, and are left out with their warnings. The first steps were stopped after six on purpose, which the DFT code can call a failure.", "run_times": ["relaxations with a learned potential, and not DFT (111 atoms): 35 s on one shared H100.", "search for poses with the learned potential PET-MAD-S 1.6.0 and D3 (111 atoms): 1,908 s on 16 vCPUs (AMD EPYC).", "r²SCAN+rVV10 first steps from several poses in the DFT code, 3 runs (111 atoms): 965 to 2,316 s each on 8 vCPUs (AMD EPYC).", "r²SCAN+rVV10 relaxation, 3 runs (111 atoms): 1,113 to 2,446 s each on 8 vCPUs (AMD EPYC).", "r²SCAN+rVV10 single point, 3 runs (111 atoms): 482 to 1,028 s each on 16 vCPUs (AMD EPYC).", "rev-vdW-DF2 relaxation (111 atoms): 1,495 s on 8 vCPUs (AMD EPYC).", "rev-vdW-DF2 single point (111 atoms): 154 s on 16 vCPUs (AMD EPYC).", "run in the DFT code that needed more memory: 122 s on 8 vCPUs (AMD EPYC).", "vdW-DF2 relaxation (111 atoms): 883 s on 16 vCPUs (AMD EPYC).", "vdW-DF2 single point (111 atoms): 177 s on 16 vCPUs (AMD EPYC)."]}